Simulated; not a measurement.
{"material": "amorphous Ta₃₈Al₃₆Ti₂₆ oxide", "nominal_atomic_percent": {"Al": 11.96, "O": 66.78, "Ta": 12.62, "Ti": 8.64}, "how_its_cells_were_made": "The learned potential PET-MAD-S 1.6 cooled 6 melts of about 98 atoms (starting temperature 3800 to 4400 K) at 83 to 96 K/ps, with its pressure corrected to DFT's, to 45% of their starting temperature, and then to 300 K in a few ps. VASP, in r²SCAN+rVV10 without spin, then relaxed each glass's atoms and volume at 0 K. Springs kept the hot anions from pairing. So fast a quench leaves more disorder than a real glass has, and the composition may really crystallise or unmix.", "cell": "Number 3 of 6. One cell's values scatter about the glass's.", "atoms_in_the_cell": {"Al": 12, "O": 66, "Ta": 12, "Ti": 9}, "structure": {"method": "A learned potential's quench, last relaxed in r²SCAN+rVV10 by our DFT code.", "cubic_cell_side_angstrom": 10.817, "positions_angstrom": {"Al": [[4.43, 4.0, 4.96], [6.62, 10.36, 6.99], [7.3, 5.99, 9.43], [1.67, 10.05, 6.69], [4.57, 4.66, 8.01], [9.99, 2.19, 1.54], [9.45, 9.88, 5.04], [9.44, 0.03, 7.47], [1.65, 7.57, 8.84], [7.14, 1.71, 2.4], [2.06, 9.04, 3.99], [2.06, 4.78, 7.15]], "O": [[9.4, 6.61, 7.12], [7.28, 5.67, 2.91], [9.57, 10.32, 3.39], [8.95, 8.17, 5.13], [6.14, 0.34, 2.11], [3.31, 1.82, 1.81], [2.41, 0.8, 6.54], [5.99, 3.66, 5.67], [2.07, 0.04, 3.81], [7.48, 8.74, 2.77], [0.79, 7.94, 4.61], [8.6, 1.13, 1.59], [9.07, 6.99, 9.79], [4.79, 8.55, 10.7], [3.73, 4.81, 6.39], [7.77, 2.18, 9.54], [1.68, 8.93, 2.16], [6.96, 7.78, 9.09], [0.88, 5.95, 9.74], [10.46, 0.92, 8.78], [0.12, 2.0, 4.85], [3.42, 2.67, 4.36], [5.67, 5.9, 8.58], [10.66, 3.97, 8.03], [2.77, 9.12, 5.67], [1.1, 6.41, 7.33], [8.51, 4.67, 8.94], [10.77, 10.28, 6.19], [7.33, 9.57, 0.33], [6.39, 1.34, 7.08], [5.66, 9.87, 5.55], [0.25, 5.02, 5.21], [1.56, 3.27, 6.38], [7.43, 1.74, 4.15], [8.74, 3.87, 5.53], [1.61, 4.2, 3.18], [4.15, 4.64, 0.81], [7.74, 10.43, 8.52], [9.44, 6.2, 3.94], [2.52, 6.77, 0.95], [4.45, 7.48, 6.92], [5.27, 0.77, 10.23], [6.12, 7.23, 4.82], [8.23, 10.51, 6.12], [3.64, 8.17, 3.59], [2.91, 4.55, 8.74], [0.61, 1.31, 1.94], [9.67, 3.54, 2.58], [1.66, 9.29, 8.26], [1.73, 10.78, 10.79], [6.42, 3.19, 1.87], [0.78, 8.31, 10.3], [9.8, 8.33, 1.69], [3.28, 7.11, 9.23], [0.13, 5.96, 1.74], [5.35, 9.6, 8.11], [9.72, 10.07, 10.79], [1.87, 3.9, 0.65], [5.19, 6.92, 1.91], [10.18, 2.85, 10.73], [6.84, 5.48, 0.19], [5.3, 3.22, 8.63], [9.11, 1.97, 7.05], [3.9, 10.01, 1.6], [9.87, 9.26, 8.39], [4.49, 4.65, 3.3]], "Ta": [[5.98, 5.01, 1.71], [3.1, 3.64, 2.25], [2.15, 0.31, 1.85], [5.0, 7.91, 8.78], [3.8, 8.01, 1.56], [9.5, 2.66, 9.07], [10.1, 5.8, 8.66], [8.44, 9.01, 9.64], [4.63, 8.4, 5.34], [7.45, 2.51, 5.77], [10.45, 6.81, 5.5], [7.69, 7.27, 3.82]], "Ti": [[6.12, 1.73, 8.93], [10.65, 4.87, 3.12], [0.54, 7.65, 1.22], [8.77, 9.9, 1.85], [1.99, 1.78, 5.17], [2.55, 5.19, 10.52], [10.45, 3.23, 6.02], [5.58, 10.35, 0.66], [0.48, 10.14, 9.7]]}}, "density": {"method": "The volume that VASP's r²SCAN+rVV10 gave after the learned potential's quench.", "known_error": "It was 4% from the measured density (root mean square) in 45 oxide glasses and dense films.", "g_per_cm3": 5.22}, "thermal_conductivity": {"method": "Calculated by the harmonic theory of Allen and Feldman, in r²SCAN+rVV10 without spin, by our plane-wave PAW DFT code. That relaxed the cell's atoms again at its volume, to 0.003 eV/Å, and found its force constants by perturbation theory, at 500 eV and Γ. They were interpolated to 4×4×4 wavevectors, with the long-ranged forces of the Born charges. A mode's diffusivity sums its couplings to the others by the heat flux, and we gave that sum's delta function a Gaussian's standard deviation of 1.3 meV, which is four spacings of the lower half of the modes. The modes have Bose–Einstein statistics, and the structure is frozen at every temperature. Anharmonicity, the long free paths of sound waves, any electrons' heat and a film's interfaces are left out.", "known_error": "It usually reads low, and it failed its check on films. For about 55 bulk oxide glasses at room temperature, it gave a median 0.8 of the measured value, and 0.65 to 1.1 for eight in ten. About a quarter of those were measured as diffusivities, which we multiplied by our own heat capacities. For 19 oxide and nitride films the median was 0.8 too, but that range was 0.5 to 1.6, and it predicted the changes between one laboratory's films no better than assuming none. In–Zn and In–Ga–Zn oxides read 0.45 to 0.75, and no oxide of Hf or Zr could be checked. Other temperatures are nearly unchecked, and the cold values can be much lower still, as Si₃N₄'s was at 100 K.", "at_300_k_w_per_m_k": 0.828, "along_x_y_and_z_at_300_k_w_per_m_k": [0.826, 0.806, 0.85], "by_temperature_w_per_m_k": {"100 K": 0.391, "150 K": 0.554, "200 K": 0.673, "250 K": 0.762, "300 K": 0.828, "400 K": 0.914, "500 K": 0.965, "600 K": 0.997}}, "dielectric_response": {"method": "Perturbation theory in r²SCAN+rVV10 by our DFT code, on a shifted 2×2×2 mesh, with the ions' part from the harmonic modes at Γ. One soft mode can dominate that part in a cell.", "known_error": "These weren't themselves checked against measurements. In 356 oxide cells both constants were a median 2% above those of a method in VASP, whose static constant erred by about 25% against measured oxides. That one was 1.6 to 1.8 times too high for five of nine films with much La or Zr, and only 0.4 to 0.6 of the four highest measured constants, those of Nb₂O₅, SrTa₂O₆, LaLuO₃ and a bismuth borate.", "electronic_dielectric_constant": 3.85, "static_dielectric_constant": 13.6, "mean_born_charges_e": {"Al": 3.16, "O": -2.22, "Ta": 5.56, "Ti": 4.61}}, "run_times": ["r²SCAN+rVV10 relaxation, perturbation theory with a field and Allen–Feldman sums in our DFT code (99 atoms): 557 s on 16 vCPUs (AMD EPYC)."]}